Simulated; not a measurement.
{"formula": "Li3RuH7", "space_group": "P4_2/mnm", "property": "spin–orbit splittings at the band edges", "method": {"name": "r²SCAN with spin–orbit coupling", "program": "dft", "known_error": "In our tests on 11 semiconductors with no atom heavier than tellurium, r²SCAN's split-off energies were typically 5% under the measured ones (in Carrier and Wei, arXiv:cond-mat/0403409), while its gaps are usually too narrow, and its spin splittings have had only one test against measurement (Sakano et al., arXiv:1205.3005)."}, "notes": ["The bands, and so the gap, were made self-consistent with spin–orbit coupling, with no atom moved.", "The crystal has an inversion, which with time reversal keeps every level twofold, so no band's spins are split.", "Coordinates of k are in the reciprocal axes of the conventional cell.", "The remaining notes are on the crystal's structure and ground state.", "The gap in r²SCAN is typically 20 to 30% too narrow, by our tests."], "values": {"r²SCAN_gap_without_the_coupling_eV": 2.75, "r²SCAN_gap_with_the_coupling_eV": 2.74, "valence_top_at": "Γ", "conduction_bottom_at": "near k = (0, 0, 0.27)", "valence_spin_splitting_meV": 0, "valence_spin_splitting_coefficient_α_eV_Å": 0, "conduction_spin_splitting_meV": 0, "conduction_spin_splitting_coefficient_α_eV_Å": 0}, "structure": {"cell": {"a": 8.432, "c": 4.884}, "sites": [["Li", "4f", 0.1124, 0.1124, 0], ["Li", "8i", 0.1952, 0.4615, 0], ["Ru", "4g", 0.2058, 0.7942, 0], ["H", "4g", 0.344, 0.656, 0], ["H", "8i", 0.059, 0.6556, 0], ["H", "8j", 0.2512, 0.2512, 0.1847], ["H", "8j", 0.4032, 0.4032, 0.2918]], "relaxed_in": "r²SCAN", "starting_structure": "a guess, made by putting other elements into another crystal's structure, and relaxing or resizing it with learned potentials"}, "ground_state": {"method": "r²SCAN", "program": "dft", "energy_above_hull_meV_per_atom": 0, "magnetic_order": "none"}, "notes_on_the_results": {"notes": ["Without the coupling, neither edge is a threefold level that lies clear of the other bands, so no split-off energy is given."]}, "run_times": {"this_property": ["r²SCAN+SOC single point with band energies (44 atoms, 24 k-points, with a search for the band edges over many further k-points): 7 s on 16 vCPUs (AMD EPYC)."]}}